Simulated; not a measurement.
{"formula": "LaGaAl2", "space_group": "Cmcm", "property": "orbital make-up of the electronic states", "method": {"name": "r²SCAN, with Löwdin's projections of the states", "program": "our DFT code", "known_error": "In our tests on 61 crystals, our DFT code and VASP agreed within 0.05 eV on a centre and 1 point on a share nine times in ten, but another choice of orbitals often changes a share by 10 to 60% of itself, and typically moves a centre by 0.1 eV, or by 0.3 for an early metal's d and 0.7 for a metal's p."}, "notes": ["Our DFT code projects the states on free atoms' orbitals, made orthogonal by Löwdin's method, and our own script averages over energy, so counts and shares are approximate.", "A shell's centre is the mean energy of the middle 80% of its filled states, over all its element's atoms, and its marks are the means around their 10% and 90% points. Its count includes its share of the bonds, so a formally empty shell has one too.", "Energies are from the Fermi level, and states are counted down to −12 eV, or −17 for La 5d, Ga 4s, Ga 4p and Al 3p. A shell may have gaps between its marks, so its centre is a mean and needn't be a level. Weight in a distant band can pull a mark far out, and the centre too.", "Densities of states are of both spins, and are converged to about 5%, except beside narrow peaks and in dips. Those at the Fermi level are averaged over about 0.1 eV, so beside a steep edge they take in its tail.", "The rest of the states lies in shells that aren't named, such as most elements' outer s, or in no orbital, as between the atoms. Most metals' empty p shells aren't projected on, so their neighbours' counts and shares take in part of that weight.", "The d shell of La is wide enough to take in part of the neighbours' states, so its weight in the filled states and at the Fermi level can be too high.", "The f shell of La is empty in the free atom, so its count is mixed in from other states, and its weight in the filled states and at the Fermi level depends much on the projection."], "values": {"filled_shells": {"La 5d": {"electrons_per_atom": 2.4, "centre_eV": -1.9, "lower_mark_eV": -5.2, "upper_mark_eV": -0.5}, "La 4f": {"electrons_per_atom": 0.1, "centre_eV": -1.29, "lower_mark_eV": -4.0, "upper_mark_eV": -0.2}, "Ga 4s": {"electrons_per_atom": 1.1, "centre_eV": -6.0, "lower_mark_eV": -9.4, "upper_mark_eV": -2.3}, "Ga 4p": {"electrons_per_atom": 2.1, "centre_eV": -2.88, "lower_mark_eV": -7.7, "upper_mark_eV": -0.7}, "Al 3p": {"electrons_per_atom": 2.0, "centre_eV": -3.07, "lower_mark_eV": -8.8, "upper_mark_eV": -0.7}}, "states_at_the_fermi_level_per_eV_per_atom": 0.3, "mean_states_per_eV_per_atom_in_ranges_from_the_fermi_level": {"−1.5 to 0 eV": 0.6, "−0.3 to 0 eV": 0.33, "0 to 0.3 eV": 0.28, "0 to 1.5 eV": 0.39}, "shares_at_the_fermi_level_percent": {"La 5d": 37, "Al 3p": 36, "Ga 4p": 14, "La 4f": 5, "Ga 4s": 2, "the rest": 6}, "states_at_the_fermi_level_per_eV_per_atom_of_its_element": {"La 5d": 0.44, "La 4f": 0.065, "Ga 4s": 0.018, "Ga 4p": 0.16, "Al 3p": 0.22}}, "structure": {"cell": {"a": 6.685, "b": 11.667, "c": 4.537}, "sites": [["La", "4c", 0, 0.1684, 0.25], ["Ga", "4c", 0, 0.6386, 0.25], ["Al", "8g", 0.2038, 0.4346, 0.25]], "relaxed_in": "r²SCAN", "starting_structure": "a calculated one from the Open Quantum Materials Database"}, "ground_state": {"method": "r²SCAN", "program": "our DFT code", "energy_above_hull_meV_per_atom": 31, "magnetic_order": "none"}, "notes_on_the_results": {"notes": ["Within 1.5 eV of the Fermi level the density of states, per eV and atom and averaged over about 0.1 eV, is highest (0.82) at −1.00 eV. It stays above half of that from −2.18 to −0.38 eV, which reaches beyond those 1.5 eV. Within 1.5 eV of the Fermi level it is lowest (0.20) at +0.50 eV."]}, "run_times": {"this_property": ["Our DFT code, r²SCAN single point with density of states (8 atoms, 288 k-points, 2,160-point k-mesh for the density of states): 14 s on 16 vCPUs (AMD EPYC)."]}}